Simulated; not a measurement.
{"formula": "EuGa2", "space_group": "Imma", "property": "orbital make-up of the electronic states", "method": {"name": "r²SCAN, with Löwdin's projections of the states", "program": "our DFT code", "known_error": "In our tests on 61 crystals, our DFT code and VASP agreed within 0.05 eV on a centre and 1 point on a share nine times in ten, but another choice of orbitals often changes a share by 10 to 60% of itself, and typically moves a centre by 0.1 eV, or by 0.3 for an early metal's d and 0.7 for a metal's p."}, "notes": ["Our DFT code projects the states on free atoms' orbitals, made orthogonal by Löwdin's method, and our own script averages over energy, so counts and shares are approximate.", "A shell's centre is the mean energy of the middle 80% of its filled states, over all its element's atoms, and its marks are the means around their 10% and 90% points. Its count includes its share of the bonds, so a formally empty shell has one too.", "Energies are from the Fermi level, and states are counted down to −12 eV, or −17 for Eu 5d, Ga 4s and Ga 4p. A shell may have gaps between its marks, so its centre is a mean and needn't be a level. Weight in a distant band can pull a mark far out, and the centre too.", "Densities of states are of both spins, and are converged to about 5%, except beside narrow peaks and in dips. Those at the Fermi level are averaged over about 0.1 eV, so beside a steep edge they take in its tail.", "The rest of the states lies in shells that aren't named, such as most elements' outer s, or in no orbital, as between the atoms. Most metals' empty p shells aren't projected on, so their neighbours' counts and shares take in part of that weight.", "The d shell of Eu is wide enough to take in part of the neighbours' states, so its weight in the filled states and at the Fermi level can be too high.", "These states are calculated without spin–orbit coupling, which would split Eu 4f.", "The remaining notes are on the crystal's structure and ground state.", "A real form can lie above another if it is made at high pressure or temperature. DFT can also misrank two forms, as r²SCAN puts rutile above anatase, and hcp Co above bcc.", "r²SCAN puts Eu's filled 4f levels too high, which narrows the gap of a compound of divalent Eu or closes it, and its volume can be 5% too small.", "r²SCAN can choose the wrong magnetic order in a metal."], "caution": "The crystal's structure or ground state is in some doubt; see the notes after the results.", "structure": {"cell": {"a": 4.558, "b": 7.525, "c": 7.654}, "sites": [["Eu", "4e", 0, 0.25, 0.0442], ["Ga", "8h", 0, 0.0609, 0.6616]], "relaxed_in": "r²SCAN", "starting_structure": "a measured one from the Crystallography Open Database"}, "values": {"filled_shells": {"Eu 5d": {"electrons_per_atom": 1.7, "centre_eV": -3.12, "lower_mark_eV": -7.6, "upper_mark_eV": -0.4}, "Eu 4f": {"electrons_per_atom": 6.8, "centre_eV": -0.48, "lower_mark_eV": -0.6, "upper_mark_eV": -0.4}, "Ga 4s": {"electrons_per_atom": 1.0, "centre_eV": -6.71, "lower_mark_eV": -9.1, "upper_mark_eV": -3.2}, "Ga 4p": {"electrons_per_atom": 2.0, "centre_eV": -2.85, "lower_mark_eV": -7.2, "upper_mark_eV": -0.8}}, "states_at_the_fermi_level_per_eV_per_atom": 0.49, "mean_states_per_eV_per_atom_in_ranges_from_the_fermi_level": {"−1.5 to 0 eV": 1.87, "−0.3 to 0 eV": 0.59, "0 to 0.3 eV": 0.49, "0 to 1.5 eV": 0.5}, "shares_at_the_fermi_level_percent": {"Eu 5d": 39, "Ga 4p": 27, "Eu 4f": 26, "Ga 4s": 4, "the rest": 4}, "states_at_the_fermi_level_per_eV_per_atom_of_its_element": {"Eu 5d": 0.58, "Eu 4f": 0.38, "Ga 4s": 0.031, "Ga 4p": 0.2}}, "ground_state": {"method": "r²SCAN", "program": "our DFT code", "energy_above_hull_meV_per_atom": 7, "magnetic_order": "ferromagnetic"}, "notes_on_the_results": {"notes": ["Within 1.5 eV of the Fermi level the density of states, per eV and atom and averaged over about 0.1 eV, is highest (7.92) at −0.50 eV. It stays above half of that from −0.62 to −0.33 eV. Within 1.5 eV of the Fermi level it is lowest (0.33) at +0.40 eV.", "The remaining notes are on the crystal's structure and ground state.", "The crystal lies 7 meV per atom above another structure of this formula, one from the Materials Project in space group P6/mmm."]}, "run_times": {"this_property": ["Our DFT code, r²SCAN single point with density of states (6 atoms, 9×9×9 k-mesh, 17×17×17 k-mesh for the density of states, spin-polarised): 67 s on 16 vCPUs (AMD EPYC)."]}}